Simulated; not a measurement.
{"formula": "Ga2GeO5", "space_group": "Pnnm", "property": "vacancy", "of": {"defect": "Ga vacancy", "site": ["Ga", "4g", 0.1304, 0.3601, 0], "charge": 0}, "method": {"name": "r²SCAN supercell, relaxed in a fixed cell", "program": "dft", "known_error": "In 25 pure metals the vacancy's energy was 0.3 eV from the measured one on average and up to 1.1 eV off, and five vacancies other than O's in compounds with a gap were 0.2 to 1.1 eV too low; no alloy or metallic compound was checked, and of magnetic compounds only two oxides, whose O vacancies were 0.3 and 0.9 eV too high."}, "notes": ["It is in a supercell of 64 atoms that repeats every 10.0 Å.", "In the compound the chemical potential of Ga is at most its element's, and wherever it is lower, the vacancy costs less by as much.", "Only the neutral defect was calculated, though in a crystal with a gap a charged one may cost less.", "An element's sites are numbered in the order in which the structure lists them.", "The remaining notes are on the crystal's structure and ground state.", "The gap in r²SCAN is typically 20 to 30% too narrow, by our tests."], "caution": "Some of these results are doubtful; see the notes after them.", "values": {"formation_energy_with_its_atom_put_in_its_element_eV": 9.72, "the_same_with_no_atom_moved_eV": 11.39, "element_as": "α-Ga (space group Cmce)", "change_of_net_moment_muB": 1.0}, "structure": {"cell": {"a": 8.12, "b": 8.286, "c": 5.842}, "sites": [["Ga", "4e", 0, 0, 0.2437], ["Ga", "4g", 0.1304, 0.3601, 0], ["Ge", "4g", 0.2464, 0.7511, 0], ["O", "4g", 0.0741, 0.1367, 0], ["O", "4g", 0.1003, 0.5983, 0], ["O", "4g", 0.4309, 0.638, 0], ["O", "8h", 0.229, 0.8732, 0.2439]], "relaxed_in": "r²SCAN", "starting_structure": "a calculated one from the Materials Cloud three-dimensional crystals database, as copied in the data set Massive Atomic Diversity"}, "ground_state": {"method": "r²SCAN", "program": "dft", "energy_above_hull_meV_per_atom": 14, "magnetic_order": "none"}, "notes_on_the_results": {"notes": ["Of the sites that DFT relaxed, the cheapest is Ga2.", "Relaxing moves the nearest atoms: 5 O by between 0.49 Å inwards and 0.10 Å outwards. That counts only the distance from the site, and the whole move is up to 1.01 Å. The distances that shorten by 0.4 Å or more, to under 3.6 Å, are 1 O–O from 2.61 to 1.46 Å, 2 Ga–O from 3.71 to 2.93 Å and 2 O–O from 3.90 to 3.30 Å.", "The crystal's gap in r²SCAN is 3.29 eV, and the vacancy leaves 1.0 electrons in it, about 0.3 eV above the valence band, and 1.0 empty states in it, about 0.4 eV above the valence band. Further filled levels lie up to about 0.2 eV above the valence band.", "Many real oxides, nitrides and halides trap a hole on one or two anions beside a cation's vacancy, and a functional without exact exchange tends to spread it. So such a vacancy's empty levels may lie much deeper in the gap, and nothing here shows that it is a shallow acceptor.", "A learned potential (PET-OMat) finds the crystal itself ready to distort, which may be its own error, so DFT started from the undistorted crystal. There was no general search for other minima, and one may be lower. Eight further starting structures for DFT had a new bond between two of the vacancy's anions. One of those gave the lowest form. Also relaxed: Ga1 from a starting structure with bonded anions, 0.10 eV higher (its largest move is O's 0.64 Å, its shortest new contact is O–O at 1.36 Å and its highest filled level lies about 0.7 eV above the valence band); Ga2 from a starting structure with bonded anions, 0.15 eV higher (its largest move is O's 1.89 Å, its shortest new contact is O–O at 1.34 Å and its highest filled level lies about 0.4 eV above the valence band); Ga2 from a starting structure with bonded anions, 0.24 eV higher (its largest move is O's 0.89 Å, its shortest new contact is O–O at 1.32 Å and its highest filled level lies about 0.7 eV above the valence band); Ga2 from the undistorted crystal, 0.44 eV higher; Ga2 from a starting structure with bonded anions, 0.56 eV higher; Ga1 from the undistorted crystal, 0.64 eV higher; Ga1 from a starting structure with bonded anions, 0.96 eV higher."]}, "run_times": {"this_property": ["The learned potential PET-OMat, relaxations of a supercell with a vacancy (63 atoms, 2 defect positions): 61 s on 16 vCPUs (Intel Xeon).", "r²SCAN relaxation in a fixed cell, 21 runs (2×2×2 k-mesh): from 19 s (64 atoms, 5 steps) to 1.9 min (63 atoms, spin-polarised, 10 steps) on 16 vCPUs, summing to 19 min.", "r²SCAN single point, 23 runs (63 atoms, spin-polarised): from 22 s (2×2×2 k-mesh) to 92 s (3×3×3 k-mesh) on 16 vCPUs (AMD EPYC), summing to 15 min.", "r²SCAN single point, 2 runs (32 atoms): 11 s (16 k-points) and 18 s (54 k-points) on 4 vCPUs.", "Together these used 9.3 vCPU-hours.", "Its runs, timed or not, include those on the perfect crystal, but not any shared ones behind its element's energy."]}}